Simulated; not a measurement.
{"formula": "BaSb2B2O7", "space_group": "R32", "property": "point defect", "of": {"defect": "O vacancy", "site": ["O", "3b", 0, 0, 0.5]}, "method": {"name": "DD-RSH-CAM supercell at one k-point, with the atoms held where r²SCAN left them after a search in PBEsol, and corrected for its size", "program": "VASP 6.6.1, with our DFT code for the band gap and the permittivities, and pydefect 0.10.1 for the correction", "known_error": "Seven anion vacancies' levels were 0.2 eV from measured ones on average."}, "notes": ["VASP then ran DD-RSH-CAM on three of the defect's structures and on the perfect cell, with the atoms held. Those are the states that were stable in r²SCAN or might become so, and the hybrid hasn't tested any other charge. The valence-band top is the perfect cell's highest level, moved by r²SCAN's step from its k-point to the true top, and the gap of 4.5 eV is DD-RSH-CAM's by our DFT code. These values leave out spin–orbit coupling, which hardly changes the ground state's gap. DD-RSH-CAM's share of exact exchange falls from 100% at short range to 25% at long range, which is the inverse of the crystal's electronic permittivity, and is half way between at 0.4 Å.", "The remaining notes are on the crystal's structure and ground state.", "The gap in r²SCAN is typically 20 to 30% too narrow, by our tests."], "caution": "Some of these results are doubtful; see the notes after them.", "structure": {"cell": {"a": 5.102, "c": 22.035}, "sites": [["Ba", "3a", 0, 0, 0], ["Sb", "6c", 0, 0, 0.209], ["B", "6c", 0, 0, 0.4337], ["O", "3b", 0, 0, 0.5], ["O", "18f", 0.0282, 0.5672, 0.0749]], "relaxed_in": "r²SCAN", "starting_structure": "a calculated one, made by putting other elements into a structure from the Materials Project or the Crystallography Open Database and relaxing it with the learned potential PET-OMat"}, "values": {"stable_charges": null, "transition_levels": null}, "ground_state": {"method": "r²SCAN", "program": "our DFT code", "energy_above_hull_meV_per_atom": 8, "magnetic_order": "none"}, "notes_on_the_results": {"notes": ["Charges from +2 to 0 were calculated, in a supercell of 72 atoms whose images lie 10.2 Å apart. There, at one mean-value k-point, away from Γ, VASP relaxed eight defect structures with PBEsol, and then, with r²SCAN, the best at each charge that the defect held. A relaxation stops, often at its first step in the second functional, once it is predicted to gain under 4 meV more in the first or 8 meV in the second, and that gain is counted. One that runs out of steps may have up to 50 meV left. The size correction (after Kumagai and Oba) uses a static permittivity of 12.1 to 14.1 by axis. Of two sites it is on the one that is lowest at a charge of +2, by 0.96 eV in PBEsol. Its other charges were started only there, and on another site its levels may differ.", "Its levels in DD-RSH-CAM aren't settled, since at a charge of +1 a carrier has a wide orbital, which in so small a cell gains up to 0.5 eV too much by exchange with itself.", "Counting from the valence-band top, the study from r²SCAN's energies, in HSE06's gap of 3.6 eV, has (+2/+1) at 2.96 eV; (+1/0) at 3.10 eV. That puts (+2/+1) 0.63 eV and (+1/0) 0.48 eV below HSE06's conduction-band bottom.", "These further numbers aren't settled. By DD-RSH-CAM's own states, at +2, +1 and 0, (+2/+1) lies 0.58 eV below the conduction-band bottom, and (+1/0) lies 0.37 eV below the conduction-band bottom. The energy of so spread an electron depends on the cell. At its one k-point, the perfect crystal's lowest empty level lies 0.18 eV above the conduction-band bottom, and the electron gains up to 0.45 eV by exchange with itself."]}, "run_times": {"this_property": ["Our DFT code, r²SCAN DFPT permittivity and Born charges with their ground state (12 atoms, 64 k-points, further k-points of its own for the field's response): 10 s on 16 vCPUs (AMD EPYC).", "Our DFT code, RPA@r²SCAN dielectric matrix at one q-point with its ground state (12 atoms, 4 k-points, 691 empty bands, 150 eV screening cutoff): 8 s on 16 vCPUs (Intel Xeon).", "Our DFT code, DD-RSH-CAM single point (12 atoms, 64 k-points): 21 s on 16 vCPUs (Intel Xeon).", "Our DFT code, DD-RSH-CAM's screened stand-in single point with band energies (12 atoms, 64 k-points, bands at 4 k-points): 66 s on 16 vCPUs (Intel Xeon).", "Our DFT code, r²SCAN single point (12 atoms, 64 k-points): 6 s on 4 vCPUs (AMD EPYC).", "Our DFT code, HSE06 single point with band energies (12 atoms, 64 k-points, bands at 4 k-points): 79 s on 16 vCPUs (Intel Xeon).", "Our DFT code, r²SCAN single point with band energies (12 atoms, 108 k-points, bands at 4 k-points): 10 s on 4 vCPUs (Intel Xeon).", "Our DFT code, r²SCAN DFPT Γ-point phonons, permittivity and Born charges with their ground state (12 atoms, 64 k-points, further k-points of its own for the field's response): 96 s on 4 vCPUs (Intel Xeon Platinum 8175M).", "Our DFT code, r²SCAN DFPT Γ-point phonons with their ground state (12 atoms, 196 k-points): 26 s on 16 vCPUs (Intel Xeon).", "pydefect, finite-size charge corrections, 8 runs: 2 to 3 s each on 4 vCPUs, summing to 18 s.", "Its runs, timed or not, include those on the perfect crystal, and the semilocal search for the defect's structures."]}}